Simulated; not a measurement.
{"formula": "BiMnSe2I", "space_group": "C2/m", "property": "infrared spectrum", "method": {"name": "r²SCAN+rVV10, from the harmonic vibrations at Γ and the Born charges, with those charges from Berry phases, and with the electronic permittivity in PBEsol+U (U = 3.9 eV on Mn)", "program": "dft", "known_error": "In our tests of r²SCAN on 200 measured infrared and Raman lines of 41 crystals, half of the frequencies were within 1.6% and nine in ten within 7%, soft ones worst, but no intensity was compared with a measurement; none of those tests was on a magnet."}, "notes": ["By symmetry, the optical modes are 8Ag + 4Bg, seen in Raman spectra alone; and 5Au + 10Bu, seen in infrared spectra alone.", "Only a few kinds of bond are examined in naming a mode's motion, so it may also stretch others.", "The magnetic order has less symmetry than the atoms, and the modes are averaged over its domains, so any splitting that it causes is left out.", "The lines are at their harmonic, transverse frequencies. Stability away from Γ wasn't calculated. Intensities are areas, averaged over directions and for a mole of the formula as it's written. A relative one has the largest as 100, and is null where symmetry forbids the line. Brackets give the direction of the field that is absorbed. Only the main shares of the kinetic energy are given.", "The values leave out spin–orbit coupling.", "The remaining notes are on the crystal's structure and ground state.", "Without spin–orbit coupling, the gap in r²SCAN+rVV10 of a compound of Pb, Bi or Po can be far wider than the real one, as it is in PbTe and Bi₂Te₃.", "With spin–orbit coupling a gap in r²SCAN+rVV10 is usually too narrow, so it needn't be nearer the real one than the gap without.", "r²SCAN+rVV10 can choose the wrong magnetic order, or give one to a crystal that really has none."], "caution": "Some of these results are doubtful; see the notes after them.", "structure": {"cell": {"a": 13.342, "b": 4.101, "c": 10.008, "beta": 91.6}, "sites": [["Bi", "4i", 0.2887, 0, 0.1916], ["Mn", "2a", 0, 0, 0], ["Mn", "2c", 0, 0, 0.5], ["Se", "4i", 0.0702, 0, 0.756], ["Se", "4i", 0.3642, 0, 0.9423], ["I", "4i", 0.363, 0, 0.5702]], "relaxed_in": "r²SCAN+rVV10", "starting_structure": "a calculated one from the Materials Project"}, "values": {"infrared_active_lines": 15, "strongest_line_cm-1": 102, "its_intensity_km_per_mol": 403, "total_intensity_km_per_mol": 1459, "highest_polar_longitudinal_frequency_cm-1": 216, "lines": [{"frequency_cm-1": 35, "symmetry": "Bg", "relative_intensity": null, "raman_active": true, "kinetic_energy": "Bi 90%"}, {"frequency_cm-1": 41, "symmetry": "Au (∥ b)", "relative_intensity": 11, "raman_active": false, "kinetic_energy": "I 53%, Bi 30%"}, {"frequency_cm-1": 47, "symmetry": "Bu (⊥ b)", "relative_intensity": 7, "raman_active": false, "kinetic_energy": "I 67%, Bi 17%"}, {"frequency_cm-1": 54, "symmetry": "Ag", "relative_intensity": null, "raman_active": true, "kinetic_energy": "Bi 61%, Se 20%, I 19%"}, {"frequency_cm-1": 57, "symmetry": "Bu (⊥ b)", "relative_intensity": 13, "raman_active": false, "kinetic_energy": "Bi 41%, I 40%"}, {"frequency_cm-1": 69, "symmetry": "Ag", "relative_intensity": null, "raman_active": true, "kinetic_energy": "I 63%, Bi 30%"}, {"frequency_cm-1": 71, "symmetry": "Au (∥ b)", "relative_intensity": 20, "raman_active": false, "kinetic_energy": "Se 43%, Mn 32%, Bi 22%", "motion": "stretches Bi–Se"}, {"frequency_cm-1": 72, "symmetry": "Ag", "relative_intensity": null, "raman_active": true, "kinetic_energy": "Bi 70%, Se 16%"}, {"frequency_cm-1": 80, "symmetry": "Bu (⊥ b)", "relative_intensity": 5, "raman_active": false, "kinetic_energy": "Mn 38%, I 30%, Se 28%"}, {"frequency_cm-1": 80, "symmetry": "Bg", "relative_intensity": null, "raman_active": true, "kinetic_energy": "I 99%"}, {"frequency_cm-1": 98, "symmetry": "Bu (⊥ b)", "relative_intensity": 58, "raman_active": false, "kinetic_energy": "Se 61%, Mn 28%", "motion": "stretches Bi–Se and Mn–Se"}, {"frequency_cm-1": 102, "symmetry": "Au (∥ b)", "relative_intensity": 100, "raman_active": false, "kinetic_energy": "Mn 59%, Se 38%", "motion": "stretches Mn–Se"}, {"frequency_cm-1": 106, "symmetry": "Bg", "relative_intensity": null, "raman_active": true, "kinetic_energy": "Se 99%", "motion": "stretches Bi–Se and Mn–Se"}, {"frequency_cm-1": 112, "symmetry": "Ag", "relative_intensity": null, "raman_active": true, "kinetic_energy": "I 77%, Se 22%"}, {"frequency_cm-1": 115, "symmetry": "Bu (⊥ b)", "relative_intensity": 32, "raman_active": false, "kinetic_energy": "Mn 87%", "motion": "stretches Mn–Se"}, {"frequency_cm-1": 121, "symmetry": "Ag", "relative_intensity": null, "raman_active": true, "kinetic_energy": "Se 72%, I 25%", "motion": "stretches Bi–Se"}, {"frequency_cm-1": 137, "symmetry": "Au (∥ b)", "relative_intensity": 28, "raman_active": false, "kinetic_energy": "Mn 76%, I 17%"}, {"frequency_cm-1": 144, "symmetry": "Bg", "relative_intensity": null, "raman_active": true, "kinetic_energy": "Se 90%", "motion": "stretches Bi–Se"}, {"frequency_cm-1": 147, "symmetry": "Au (∥ b)", "relative_intensity": 3, "raman_active": false, "kinetic_energy": "Se 82%", "motion": "stretches Bi–Se"}, {"frequency_cm-1": 158, "symmetry": "Bu (⊥ b)", "relative_intensity": 23, "raman_active": false, "kinetic_energy": "Mn 73%"}, {"frequency_cm-1": 159, "symmetry": "Ag", "relative_intensity": null, "raman_active": true, "kinetic_energy": "Se 97%"}, {"frequency_cm-1": 160, "symmetry": "Bu (⊥ b)", "relative_intensity": 15, "raman_active": false, "kinetic_energy": "Mn 69%, Se 17%", "motion": "stretches Mn–Se"}, {"frequency_cm-1": 167, "symmetry": "Bu (⊥ b)", "relative_intensity": 14, "raman_active": false, "kinetic_energy": "Se 81%, Bi 15%", "motion": "stretches Bi–Se"}, {"frequency_cm-1": 176, "symmetry": "Ag", "relative_intensity": null, "raman_active": true, "kinetic_energy": "Se 83%, Bi 16%", "motion": "stretches Bi–Se"}, {"frequency_cm-1": 187, "symmetry": "Ag", "relative_intensity": null, "raman_active": true, "kinetic_energy": "Se 82%, Bi 17%", "motion": "stretches Bi–Se"}, {"frequency_cm-1": 195, "symmetry": "Bu (⊥ b)", "relative_intensity": 8, "raman_active": false, "kinetic_energy": "Se 70%, Bi 17%", "motion": "stretches Bi–Se"}, {"frequency_cm-1": 200, "symmetry": "Bu (⊥ b)", "relative_intensity": 25, "raman_active": false, "kinetic_energy": "Mn 53%, Se 44%", "motion": "stretches Mn–Se"}]}, "ground_state": {"method": "r²SCAN+rVV10", "program": "dft", "energy_above_hull_meV_per_atom": 4, "magnetic_order": "antiferromagnetic"}, "notes_on_the_results": {"notes": ["Those differ slightly, which adds to the error of any difference between the runs, and can by itself fail a check.", "HSE06 gave no electronic permittivity. The response to a field didn't converge with the k-points of our usual mesh, and no finer one was run. So PBEsol stood in for HSE06, with a U of 3.9 eV on Mn. In our tests PBEsol+U's value was 8 to 34% above HSE06's in seven magnets, and 81% in one with a narrow gap, so it doesn't compare well with another crystal's in HSE06.", "The Born charges, as means over directions and each element's atoms, are 4.31 for Bi, 2.96 for Mn, −2.68 for Se and −1.92 for I. A line's dipole needn't follow from the mean Born charges, since their principal values run from 2.94 to 5.97 for Bi, from 1.38 to 4.23 for Mn, from −3.56 to −1.72 for Se and from −2.32 to −1.46 for I.", "The remaining notes are on the crystal's structure and ground state.", "The ground state's band edges weren't searched for again with spin–orbit coupling, so its gap with that may be too wide."]}, "run_times": {"this_property": ["r²SCAN+rVV10 finite-difference Γ-point phonons with their ground state (20 atoms, 36 k-points, spin-polarised): 12 min on 16 vCPUs (AMD EPYC).", "r²SCAN+rVV10 single point with Berry-phase polarisation, 31 runs (20 atoms, 60 k-points, spin-polarised): 25 to 82 s each on 16 vCPUs (AMD EPYC), summing to 33 min.", "HSE06 single point (20 atoms, 12 k-points, spin-polarised): 55 s on 16 vCPUs (AMD EPYC).", "HSE06 DFPT permittivity and Born charges with their ground state (20 atoms, 12 k-points, spin-polarised): 61 min on 32 vCPUs (AMD EPYC).", "PBEsol+U single point, 2 runs (20 atoms, spin-polarised): 9 s (24 k-points) and 17 s (72 k-points) on 16 vCPUs (AMD EPYC).", "PBEsol+U single point with band energies, 3 runs (20 atoms, 72 k-points, spin-polarised): from 37 s (bands at 30 k-points) to 76 s (bands at 96 k-points) on 16 vCPUs (AMD EPYC), summing to 2.8 min.", "PBEsol+U DFPT permittivity and Born charges with their ground state (20 atoms, 12 k-points, spin-polarised): 5.8 min on 16 vCPUs (AMD EPYC).", "PBEsol+U DFPT permittivity and Born charges with their ground state (20 atoms, 48 k-points, further k-points of its own for the field's response, spin-polarised): 5.8 min on 16 vCPUs (AMD EPYC).", "Together these used 49 vCPU-hours."]}}